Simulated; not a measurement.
{"formula": "Sr2NiIrZn6", "space_group": "R-3m", "property": "relaxed structure and formation energy", "method": {"name": "r²SCAN", "program": "dft", "known_error": "On alloys and other crystals with few anions or none in our tests, it missed measured formation enthalpies by 0.05 eV per atom and volumes by 1.5% on average. Its competing phases and elements may have used any of our builds. Put on one zero, their energies agreed within 0.13 meV per atom in nine of ten, but about one magnetic run in fifty ended in another state."}, "notes": ["A learned potential took the relaxation's first steps, and DFT finished it. No distortion of lower symmetry was looked for, except any that an order of spins or orbitals brings, so the crystal may be unstable against one.", "The values with spin–orbit coupling rest on a further run, with no atom moved. All the others leave it out.", "The hull is built from a list of measured and predicted phases of these elements, in the same method. Most of those were relaxed by a learned potential and then loosely by DFT, which in a few left the potential's cell as it was.", "In our tests the cohesive energies of 22 transition metals missed by 0.4 eV per atom on average, and a compound carries its elements' errors in proportion.", "The states at the Fermi level are averaged over about 0.1 eV.", "Our list of phases has no other structure of this formula, so none was compared."], "structure": {"cell": {"a": 6.363, "c": 17.296}, "sites": [["Sr", "6c", 0, 0, 0.2108], ["Ni", "3a", 0, 0, 0], ["Ir", "3b", 0, 0, 0.5], ["Zn", "18h", 0.1464, 0.8536, 0.6075]], "relaxed_in": "r²SCAN", "before_relaxation": {"source": "a calculated one from the Alexandria database", "space_group": "C2/m", "cell": {"a": 11.11, "b": 6.46, "c": 6.905, "beta": 121.87}, "sites": [["Sr", "4i", 0.2093, 0, 0.63], ["Ni", "2a", 0, 0, 0], ["Ir", "2d", 0, 0.5, 0.5], ["Zn", "4i", 0.2468, 0, 0.1791], ["Zn", "8j", 0.0328, 0.2825, 0.8224]]}}, "values": {"formation_energy_eV_per_atom": -0.315, "energy_above_hull_meV_per_atom": 5, "cohesive_energy_eV_per_atom": 2.73, "band_gap_eV": 0.0, "states_at_fermi_level_per_eV_per_atom": 0.4, "unenhanced_sommerfeld_coefficient_mJ_per_K2_per_mol_of_atoms": 0.93, "density_g_per_cm3": 6.72, "volume_Å3_per_atom": 20.21, "magnetic_order": "none", "formation_energy_with_spin_orbit_eV_per_atom": -0.313, "band_gap_with_spin_orbit_eV": 0.0, "states_at_fermi_level_with_spin_orbit_per_eV_per_atom": 0.39, "dimensions_of_bonding": 3, "is_polar": false, "nearest_neighbours_Å": {"Ni–Zn": 2.3, "Ir–Zn": 2.46, "Sr–Zn": 3.33}, "neighbours": {"Sr": "12 Zn (3 at 3.33, 6 at 3.37 and 3 at 3.53 Å), 1 Ni at 3.65 Å, 3 Ir at 3.75 Å and 3 Sr at 3.98 Å", "Ni": "6 Zn at 2.30 Å [octahedron, angles 78 to 102°]", "Ir": "6 Zn at 2.46 Å", "Zn": "1 Ni at 2.30 Å, 1 Ir at 2.46 Å (Ni–Zn–Ir 157°), 4 Zn (2 at 2.79 and 2 at 2.90 Å) and 4 Sr (1 at 3.33, 2 at 3.37 and 1 at 3.53 Å)"}, "lowest_mixture_of_other_formulas": [{"formula": "SrIrZn3", "space_group": "P4/nmm", "share_of_atoms": 0.5, "formation_energy_eV_per_atom": -0.379, "structure_is_from": "OQMD"}, {"formula": "SrNi2Zn3", "space_group": "Cmcm", "share_of_atoms": 0.3, "formation_energy_eV_per_atom": -0.267, "structure_is_from": "OQMD"}, {"formula": "SrZn5", "space_group": "Pnma", "share_of_atoms": 0.1, "formation_energy_eV_per_atom": -0.26, "structure_is_from": "the Materials Project"}, {"formula": "SrZn2", "space_group": "Imma", "share_of_atoms": 0.1, "formation_energy_eV_per_atom": -0.246, "structure_is_from": "the Materials Project"}], "energy_above_that_mixture_meV_per_atom": 5}, "notes_on_the_results": {"notes": ["The crystal's relaxation began in space group C2/m with 10 atoms in the primitive cell, and ended within 0.03 Å of the higher symmetry of space group R-3m.", "The formation energy is relative to fcc Sr (ferromagnetic in r²SCAN, unlike the real metal; the moments lower that metal by about 8 meV per Sr atom), ferromagnetic fcc Ni, fcc Ir and hcp Zn.", "No lower state came from starting with parallel or opposed spins."]}, "run_times": {"relaxation_and_ground_state": ["The learned potential PET-OMat, first guess at the structure, which DFT may not use (10 atoms): 8 s on 4 vCPUs (Intel Xeon).", "r²SCAN single point, 4 runs (10 atoms): from 13 s (160 k-points, light settings) to 22 s (196 k-points, light settings) on 4 vCPUs, summing to 71 s.", "r²SCAN single point, 6 runs (spin-polarised, light settings): from 7 s (10 atoms, 160 k-points) to 21 s (20 atoms, 98 k-points) on 16 vCPUs (AMD EPYC), summing to 78 s.", "r²SCAN relaxation, 2 runs (10 atoms): 14 s (448 k-points, 3 steps) and 19 s (192 k-points, 7 steps) on 16 vCPUs (AMD EPYC).", "r²SCAN single point with band energies (10 atoms, 6×6×6 k-mesh, bands at 296 k-points): 16 s on 16 vCPUs (AMD EPYC).", "r²SCAN single point with density of states (10 atoms, 100 k-points, 800-point k-mesh for the density of states): 11 s on 16 vCPUs (AMD EPYC).", "r²SCAN+SOC single point with density of states (10 atoms, 100 k-points, 800-point k-mesh for the density of states): 42 s on 16 vCPUs (AMD EPYC).", "Together these used 53 vCPU-minutes."]}}